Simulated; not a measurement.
{"formula": "CaC6", "space_group": "R-3m", "property": "plasma frequency and Fermi velocity", "method": {"name": "r²SCAN", "program": "The DFT code and BoltzTraP2 26.3.1", "known_error": "In our tests on 28 metals, its plasma frequencies missed the measured ones by 13% in the median and were mostly too high, most of all in the magnets Fe and FeSn, at 1.7 and 2.6 times the measured."}, "notes": ["BoltzTraP2 interpolated the bands from 280 irreducible k-points. The sums over the Fermi surface are at 300 K, without spin–orbit coupling. The plasma frequency is Drude's, unscreened. All electrons are taken to have one mean free path λ, which isn't calculated. Correlations that make electrons heavier are left out."], "values": {"plasma_frequency_eV": 6.04, "rms_fermi_velocity_1e5_m_per_s": 8.49, "resistivity_times_mean_free_path_1e-16_ohm_m2": 11.8, "lowest_plasma_frequency_eV": 3.39, "highest_plasma_frequency_eV": 7.0, "resistivity_times_mean_free_path_along_best_axis_1e-16_ohm_m2": 8.99, "resistivity_times_mean_free_path_along_worst_axis_1e-16_ohm_m2": 31.5}, "structure": {"cell": {"a": 4.329, "c": 13.372}, "sites": [["Ca", "3a", 0, 0, 0], ["C", "18g", 0.3332, 0, 0.5]], "relaxed_in": "r²SCAN", "starting_structure": "a calculated one from the Materials Cloud three-dimensional crystals database, as copied in the data set Massive Atomic Diversity"}, "ground_state": {"method": "r²SCAN", "program": "dft", "energy_above_hull_meV_per_atom": 37, "magnetic_order": "none"}, "notes_on_the_results": {"notes": ["The plasma frequency is 7.00 eV in the ab plane and 3.39 along c, with a root mean square of 6.04.", "The resistivity times λ is 8.99 × 10⁻¹⁶ Ω m² in the ab plane and 31.5 along c, with a harmonic mean of 11.8."]}, "run_times": {"this_property": ["r²SCAN single point with band energies, 3 runs (7 atoms, 675 k-points): from 3 s (bands at 146 k-points) to 5 s (bands at 320 k-points) on 4 vCPUs (AMD EPYC), summing to 12 s.", "BoltzTraP2, band interpolation and Boltzmann transport, 2 runs (7 atoms, 3 bands): 8 s (146 irreducible k-points) and 8 s (280 irreducible k-points) on 4 vCPUs (Intel Xeon).", "Together these used 1.9 vCPU-minutes."]}}